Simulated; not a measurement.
{"formula": "SrCr2P2", "space_group": "I4/mmm", "property": "Raman spectrum", "method": {"name": "harmonic modes at Γ, from force constants by displacements in r²SCAN", "program": "The DFT code, with our own scripts for the modes and their symmetries", "known_error": "In our tests on 8 metals, half of 23 measured Raman lines were met within 2.1%, but three were 13 to 15% off."}, "notes": ["Only a few kinds of bond are examined in naming a mode's motion, so it may also stretch others.", "The lines' areas aren't calculated.", "Scattering by magnons is left out.", "The k-points can move a metal's low modes far: in our tests a denser mesh raised one by half in one metal, and made a large imaginary one real in another.", "The remaining notes are on the crystal's structure and ground state.", "r²SCAN can give a metal moments that are too large, or that the real one lacks, and can choose the wrong order.", "r²SCAN's large moments on Cr made several metals' volumes over 5% too large in our tests."], "caution": "Some of these results are doubtful; see the notes after them.", "structure": {"cell": {"a": 3.957, "c": 12.054}, "sites": [["Sr", "2a", 0, 0, 0], ["Cr", "4d", 0, 0.5, 0.25], ["P", "4e", 0, 0, 0.3611]], "relaxed_in": "r²SCAN", "starting_structure": "a calculated one, made by putting other elements into a structure from the Materials Project or the Crystallography Open Database and relaxing it with the learned potential PET-OMat"}, "values": {"lines_allowed_by_symmetry": 4, "strongest_line_cm-1": null, "strongest_line_percent_of_area": null, "strongest_line_efficiency_1e-9_per_cm_per_sr": null, "total_efficiency_1e-9_per_cm_per_sr": null, "lines": [{"frequency_cm-1": 176, "symmetry": "Eg", "kinetic_energy_and_motion": "Cr 59%, P 41%"}, {"frequency_cm-1": 237, "symmetry": "B1g", "kinetic_energy_and_motion": "Cr 100%"}, {"frequency_cm-1": 284, "symmetry": "A1g", "kinetic_energy_and_motion": "P 100%"}, {"frequency_cm-1": 347, "symmetry": "Eg", "kinetic_energy_and_motion": "P 59%, Cr 41%; stretches Cr–P"}], "optical_modes_by_where_symmetry_allows_them": {"Raman": "A1g + B1g + 2Eg", "infrared": "2A2u + 2Eu"}}, "ground_state": {"method": "r²SCAN", "program": "dft", "energy_above_hull_meV_per_atom": 0, "magnetic_order": "antiferromagnetic"}, "notes_on_the_results": {"notes": ["In r²SCAN the crystal has no gap, so any laser would be in resonance.", "A separate calculation of its harmonic spectrum, by frozen waves, found no imaginary mode at its own wavevectors."]}, "run_times": {"this_property": ["r²SCAN finite-difference Γ-point phonons with their ground state (10 atoms, 486 k-points, spin-polarised): 4.6 min on 16 vCPUs (Intel Xeon)."]}}